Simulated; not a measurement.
{"host": "amorphous Ta₃₉Al₁₄N₄₇", "what": "The cells of an amorphous conductor, as hosts for diffusing guests.", "lab_check": "Only four hosts' densities were compared with measured ones, and with no pass mark. The main method's was 3% under that of Ta–Si–N (from Pokela et al.'s atomic density, 1991), 7% over that of Ni–P (Ogi et al., 2002), 0.2% under that of CuZr (as quoted in arXiv:2508.11989), and 3% under that of Pd₄Si (as quoted by Rodríguez et al., 2022).", "method": "Plane-wave PAW r²SCAN, with a Gaussian smearing of 0.1 eV. The lattices and values are on a shifted 2×2×2 mesh, and the atoms were last relaxed at the one k-point (¼, ¼, ¼). PBEsol's and RPBE's densities only scale those cells to the same pressure. The states at the Fermi level are a mean over 0.5 eV, of both spins. Neighbours lie within 0.45 Å of the sum of the two covalent radii.", "cells": "3 periodic cells with no surface, chosen from four or five for a low energy and no strong Bragg peak, though so small a cell can be partly ordered or demixed. Learned potentials quenched them from the melt (NEP89, under 1 GPa, at about 500 and 600 K/ps; PET-MAD-S 1.6 at about 200 K/ps), with springs to keep hot anions from pairing. The learned PET-MAD-S 1.6 annealed each briefly and kept whichever of 430 or more local disturbances, swaps of unlike atoms among them, lowered it, and r²SCAN relaxed it to about zero stress. Such a glass can still settle further, and a deposited film can be more porous, less pure or crystalline.", "atoms_in_a_cell": {"Al": 16, "N": 52, "Ta": 44}, "in_r²SCAN_without_spin": {"density_g_cm3": 11.05, "one_cell's_rough_bulk_modulus_GPa": 220, "states_at_the_Fermi_level_per_eV_and_atom": 0.23}, "density_g_cm3": {"r²SCAN": 11.05, "PBEsol": 11.17, "RPBE": 10.7}, "neighbours_in_r²SCAN": {"Al around Al": {"count": 1.04, "mean_Å": 2.68}, "N around Al": {"count": 3.17, "mean_Å": 1.92}, "Ta around Al": {"count": 4.94, "mean_Å": 3.0}, "Al around N": {"count": 0.97, "mean_Å": 1.92}, "Ta around N": {"count": 3.74, "mean_Å": 2.18}, "Al around Ta": {"count": 1.8, "mean_Å": 3.0}, "N around Ta": {"count": 4.42, "mean_Å": 2.18}, "Ta around Ta": {"count": 8.3, "mean_Å": 3.15}}, "cells_in_r²SCAN_Å": [{"lattice": [[10.958, -0.253, -0.12], [-0.256, 11.22, 0.082], [-0.121, 0.082, 11.099]], "atoms": "Al 10.59 10.95 9.72; Al 10.11 8.50 10.62; Al 9.67 3.59 1.72; Al 2.42 3.66 5.87; Al 4.39 8.94 1.12; Al 1.06 8.97 4.46; Al 8.65 6.66 0.64; Al 0.36 10.59 2.09; Al 10.17 2.22 10.47; Al 7.05 2.81 10.75; Al 1.70 3.23 10.83; Al 7.48 2.55 2.80; Al 8.72 0.46 0.95; Al 8.67 9.12 2.14; Al 3.51 0.65 2.35; Al 5.68 0.26 -0.04; N 7.53 0.91 3.62; N 9.99 9.25 8.92; N 2.87 9.38 4.87; N 6.78 10.80 1.13; N 4.45 5.83 9.22; N 6.47 5.92 4.34; N 7.62 9.44 3.71; N 9.55 7.73 2.98; N 1.67 0.66 2.80; N 6.72 4.44 9.86; N 3.91 10.83 0.98; N 0.70 2.82 6.38; N 7.20 7.25 9.31; N 7.34 8.42 6.22; N 3.40 0.85 8.93; N 1.55 6.32 1.10; N 5.08 8.81 2.91; N 1.26 4.78 9.70; N 0.69 6.00 7.19; N 9.22 3.78 6.36; N 9.53 10.75 2.25; N 2.35 8.06 7.72; N 7.15 6.22 1.62; N 2.98 3.48 7.82; N 4.35 5.38 1.05; N 4.82 0.54 3.73; N 9.32 0.53 10.34; N 10.18 1.64 4.32; N 4.69 1.67 6.21; N 2.68 9.48 10.15; N 10.44 0.50 7.89; N 5.91 10.68 9.47; N 9.81 5.44 1.54; N -0.16 10.26 4.91; N 8.56 8.55 0.39; N 8.71 3.85 3.42; N 5.14 8.24 7.92; N 0.97 1.66 10.05; N 9.57 3.81 9.59; N 1.06 4.72 3.43; N 10.19 8.03 6.71; N 5.27 2.16 10.77; N 5.77 3.18 2.44; N 1.30 8.84 2.57; N 2.53 2.43 4.43; N 0.58 10.16 0.24; N 5.28 8.14 10.94; N 0.25 3.15 0.99; N 2.08 0.26 6.48; N 8.20 0.05 6.25; N 7.24 1.81 9.18; N 8.34 2.37 1.08; Ta 9.20 -0.12 4.30; Ta 5.90 6.08 10.93; Ta 1.41 6.08 5.14; Ta 8.30 0.35 8.45; Ta -0.10 4.28 8.13; Ta 8.42 6.01 3.35; Ta 10.45 3.71 4.59; Ta 6.08 9.93 7.22; Ta 5.68 5.16 2.54; Ta 1.71 2.80 2.48; Ta 1.58 1.76 8.03; Ta 5.37 1.15 8.28; Ta 6.31 7.96 4.55; Ta 0.30 6.87 2.71; Ta 4.47 2.74 4.04; Ta 2.43 10.20 8.15; Ta 4.42 5.69 5.11; Ta 2.84 5.44 2.58; Ta 6.86 9.11 10.25; Ta 4.63 3.78 9.41; Ta 7.35 4.23 5.26; Ta 6.12 10.61 3.01; Ta 0.48 7.72 8.40; Ta 8.52 5.68 9.17; Ta 2.75 5.80 10.70; Ta 9.59 5.89 6.50; Ta 9.18 8.32 4.96; Ta -0.15 5.90 10.89; Ta 1.80 8.34 0.54; Ta 5.03 3.57 6.78; Ta 7.62 3.32 7.90; Ta 9.62 1.71 6.43; Ta 3.72 7.91 9.43; Ta 8.45 8.23 7.92; Ta 6.68 1.28 5.54; Ta 2.50 0.26 10.57; Ta 5.77 6.28 7.73; Ta 2.70 5.63 7.79; Ta 3.82 8.17 6.35; Ta -0.10 10.34 7.08; Ta 4.11 3.21 1.02; Ta 3.86 11.03 5.69; Ta 3.29 8.03 3.43; Ta 1.08 1.09 4.90"}, {"lattice": [[11.028, 0.148, -0.017], [0.148, 11.073, -0.132], [-0.017, -0.135, 11.24]], "atoms": "Al 7.43 10.17 1.81; Al 4.18 6.68 3.72; Al 1.98 5.68 5.43; Al 6.48 1.79 3.27; Al 1.09 9.27 9.05; Al 6.74 8.76 10.91; Al 6.04 4.00 8.12; Al 2.81 11.04 1.61; Al 9.85 3.08 0.27; Al 3.34 7.45 9.99; Al 8.08 0.56 10.75; Al 1.06 4.28 7.35; Al 9.33 8.46 1.54; Al 0.80 6.99 7.76; Al 10.96 10.89 10.94; Al 4.35 8.54 1.02; N 5.28 2.77 4.38; N 7.26 9.14 4.23; N 5.92 6.30 4.84; N 1.83 3.77 2.05; N 9.34 2.38 9.12; N 0.49 3.30 10.91; N 0.43 6.12 1.19; N 3.39 0.98 6.48; N 8.64 1.43 6.70; N 0.64 0.41 6.63; N 0.67 0.29 9.50; N 5.92 0.15 2.67; N 5.85 0.28 8.77; N 5.01 8.12 2.76; N 9.24 10.30 2.13; N 4.45 9.25 5.56; N 5.55 8.89 7.93; N 2.89 4.41 6.74; N 9.09 7.21 2.95; N 3.85 6.56 8.41; N 4.59 3.78 10.37; N 1.10 10.34 1.19; N 9.58 1.27 0.43; N 3.35 1.73 1.44; N 5.87 2.89 1.85; N 3.17 10.55 3.46; N 6.89 10.67 0.02; N 2.80 7.68 0.53; N 5.10 7.98 10.55; N 4.18 5.12 2.76; N 10.42 7.69 6.57; N 3.34 6.91 5.43; N 9.59 6.26 9.78; N 10.40 5.07 3.70; N 9.36 10.28 9.64; N 2.27 7.14 3.13; N 9.25 5.25 7.31; N 7.72 8.03 9.51; N 9.91 3.30 2.15; N 2.65 2.32 9.24; N 2.94 9.21 9.11; N 8.52 4.39 0.03; N 0.43 1.09 3.42; N 6.61 1.90 10.66; N 6.98 5.65 1.62; N 7.40 8.33 1.26; N 2.55 5.19 10.76; N 9.91 10.10 4.96; N 2.57 2.68 4.45; N 8.19 1.53 4.06; N 8.13 8.92 6.79; N 4.19 10.34 0.52; Ta 9.04 5.24 2.02; Ta 2.28 0.06 7.96; Ta 4.70 5.68 6.52; Ta 1.91 0.70 4.91; Ta 9.90 0.44 8.15; Ta 9.67 3.25 6.96; Ta 2.56 3.20 0.08; Ta 0.40 5.42 10.39; Ta 7.86 6.34 11.05; Ta 7.84 10.73 5.69; Ta 0.62 9.32 6.21; Ta 7.52 9.97 8.48; Ta 6.03 6.80 8.84; Ta 6.31 4.61 3.35; Ta 3.73 3.17 2.86; Ta 3.49 8.39 7.16; Ta 6.89 2.55 5.82; Ta 2.56 8.75 4.45; Ta 0.58 2.39 9.14; Ta 5.22 10.88 6.78; Ta 7.38 1.78 8.50; Ta 9.20 8.21 4.89; Ta 10.17 1.05 5.19; Ta 2.45 5.71 1.50; Ta 7.02 7.27 3.13; Ta 11.12 10.16 3.10; Ta 5.25 1.04 0.77; Ta 6.35 8.13 6.05; Ta 8.62 4.46 9.10; Ta 0.95 8.33 0.71; Ta 6.37 3.93 0.07; Ta 10.42 5.72 5.64; Ta 3.97 2.81 5.99; Ta 8.87 3.63 4.11; Ta 9.61 1.27 2.50; Ta 0.66 3.27 3.59; Ta 3.30 4.55 8.94; Ta 4.65 1.85 9.42; Ta 0.26 6.85 3.21; Ta 7.48 5.36 6.08; Ta 4.70 10.08 9.70; Ta 5.28 9.87 3.85; Ta 9.99 8.32 10.00; Ta 8.77 7.21 7.80"}, {"lattice": [[11.276, -0.067, -0.085], [-0.065, 11.162, -0.101], [-0.082, -0.108, 10.948]], "atoms": "Al 8.46 8.06 2.14; Al 9.33 4.06 10.63; Al 9.40 2.05 8.31; Al 6.81 0.06 5.94; Al 0.29 2.94 0.37; Al 6.43 7.89 9.76; Al 8.98 6.22 6.06; Al 2.22 0.65 10.48; Al 10.22 0.80 5.59; Al 8.86 -0.02 3.12; Al 10.80 0.48 9.87; Al 8.23 2.49 4.90; Al 4.79 5.81 9.51; Al 1.08 5.98 4.83; Al 0.19 0.52 1.59; Al 9.36 7.26 10.34; N 2.51 1.89 3.97; N 0.40 1.93 5.49; N 7.13 9.33 1.70; N 9.08 4.89 7.41; N 1.65 4.25 4.27; N 4.93 1.70 2.19; N 5.68 7.22 2.77; N 10.25 10.52 6.77; N 6.14 6.78 8.23; N 7.10 10.12 7.41; N 6.15 7.30 5.27; N 7.13 3.30 1.28; N 5.43 1.20 7.55; N 5.89 4.40 4.94; N 10.71 10.39 4.26; N 8.35 5.73 10.34; N 9.61 7.99 3.67; N 8.13 8.57 9.76; N 2.24 5.94 0.76; N 10.53 5.42 5.21; N 6.50 1.65 4.87; N 1.50 8.80 8.81; N 9.52 1.60 3.81; N 3.33 3.93 1.87; N 10.65 4.07 2.46; N 3.00 3.32 8.74; N 8.21 6.24 2.20; N 2.14 9.85 6.08; N 4.34 9.63 7.94; N 5.69 1.35 10.40; N 5.40 9.43 10.38; N 1.02 3.95 7.21; N 11.11 6.97 9.71; N 9.57 7.87 6.78; N 9.93 8.49 0.88; N 8.87 0.39 9.47; N 2.05 1.16 7.34; N 4.61 10.16 2.65; N 7.97 0.76 1.61; N 6.09 3.95 7.52; N 3.06 8.48 0.49; N 1.53 6.79 6.43; N 8.25 3.07 9.35; N 8.20 4.02 3.77; N 5.95 4.33 10.03; N 5.62 6.83 0.09; N 7.87 10.29 4.54; N 9.07 2.07 6.48; N 0.48 6.58 3.02; N 3.67 4.24 6.21; N 1.66 9.33 3.22; N 5.14 10.33 5.30; Ta 9.82 5.71 3.36; Ta 1.44 0.08 4.25; Ta 0.12 7.50 7.72; Ta 6.18 9.07 3.74; Ta 5.00 8.50 1.26; Ta 3.36 9.43 4.38; Ta 7.50 4.85 8.62; Ta 3.84 4.40 4.10; Ta 2.26 2.69 5.87; Ta 1.92 6.95 10.03; Ta 2.91 8.16 7.15; Ta 4.47 0.87 4.00; Ta 0.31 2.56 3.57; Ta 6.92 5.88 3.91; Ta 2.13 7.58 2.18; Ta 8.92 2.77 2.11; Ta 6.18 3.15 3.25; Ta 8.79 10.24 0.31; Ta 5.85 11.11 1.06; Ta 2.64 1.96 1.95; Ta 1.37 4.77 2.25; Ta 5.18 5.67 6.60; Ta 10.96 9.14 2.59; Ta 9.44 9.25 5.26; Ta 5.61 8.65 6.65; Ta 9.01 9.76 8.33; Ta 3.65 0.15 6.84; Ta 5.10 3.15 0.67; Ta 11.09 4.90 8.72; Ta 0.85 10.61 7.83; Ta 7.73 1.61 10.68; Ta 6.99 5.30 0.86; Ta 4.37 5.75 1.66; Ta 10.48 3.75 6.34; Ta 5.72 10.97 8.91; Ta 1.07 2.41 8.65; Ta 0.18 9.21 10.50; Ta 4.89 2.87 8.96; Ta 2.56 10.32 1.55; Ta 4.20 7.03 4.18; Ta 2.56 5.24 7.87; Ta 2.53 4.01 10.66; Ta 5.27 2.77 6.16; Ta 3.34 9.53 9.74"}], "run_times": ["r²SCAN relaxations of a host's cell, and its pressures in PBEsol and RPBE, in the DFT code (112 atoms): 67 s on one H100.", "r²SCAN relaxations of a host's cell, and its pressures in PBEsol and RPBE, in the DFT code, 3 runs (112 atoms): 56 to 68 s each on one H200.", "a search for open vacancies on the learned potential PET-MAD-S 1.6, 3 runs (112 atoms): 1,451 to 2,062 s each on 8 vCPUs (AMD EPYC, Intel Xeon).", "a search for paths on the learned potential PET-MAD-S 1.6, 3 runs (111 atoms): 2,079 to 3,148 s each on 4 vCPUs (AMD EPYC).", "r²SCAN relaxations and elastic bands in the DFT code, for a hop into a vacancy, 10 runs (111 atoms): 31 to 71 s each on one H200.", "r²SCAN relaxations and elastic bands in the DFT code, for a hop into a vacancy, 2 runs (111 atoms): 63 to 65 s each on one H100.", "searches for lower electronic states, and single points in r²SCAN, PBEsol and RPBE, in the DFT code, 3 runs (112 atoms): 40 to 44 s each on one H200.", "r²SCAN relaxations at two volumes in the DFT code (112 atoms): 21 s on one H200."]}